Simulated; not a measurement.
{"formula": "Co2PdP", "space_group": "Cmcm", "property": "optical response and colour of a metal", "method": {"name": "r²SCAN", "program": "dft", "known_error": "In our tests on 21 metals, its reflectance near 633 nm missed the measured one by 4 percentage points in the median, but by 19 to 28 in copper, TiN and AuAl₂, and in an earlier test by 38 in VN."}, "notes": ["The spectrum is that of independent particles, without local fields or spin–orbit coupling. The free electrons' damping isn't calculated, but taken as 0.1 eV. The transitions between bands are smeared by 0.1 eV, and their lifetimes, which would smooth peaks and dips, are left out.", "A reflectance is a flat surface's at normal incidence, and the colour is that of its mirror reflection in daylight. They and ε are means over polarisations. The film is free-standing and has that mean ε, and the sunlight is AM1.5G. The sphere is far smaller than the wavelength, and a value for a range is a mean over photon energy.", "These are the figures of the magnetic order that is given, and can change much with that order. The plasma energy and colour can be far off if the moments are false.", "The lowest plasmon is taken as the first energy at which ε₁ rises through zero with an ε₂ under 2, or under 5 if that zero is sharp. The strongest peak of energy loss can lie far higher. Over 8 eV ε₁ often grazes zero, so the plasmon can be many eV wide, and another zero could have counted. Its energy hasn't been tested against measurement.", "The remaining notes are on the crystal's structure and ground state.", "r²SCAN puts the magnetic metals Cr, Fe and Co too low in energy beside many of their compounds, so one that has been made can seem unstable, most of all where that element is among its competing phases.", "r²SCAN can give a metal moments that are too large, or that the real one lacks, and can choose the wrong order."], "structure": {"cell": {"a": 3.552, "b": 8.455, "c": 6.317}, "sites": [["Co", "8f", 0, 0.145, 0.0546], ["Pd", "4c", 0, 0.444, 0.25], ["P", "4c", 0, 0.7237, 0.25]], "relaxed_in": "r²SCAN", "starting_structure": "a guess, made by putting other elements into another crystal's structure, and relaxing or resizing it with learned potentials"}, "values": {"unscreened_plasma_energy_of_free_electrons_eV": 3.82, "least_unscreened_plasma_energy_over_polarisations_eV": 3.6, "polarisation_of_plasmon_and_onset": "along b", "lowest_plasmon_eV": 20.91, "interband_onset_eV": null, "reflectance_percent": {"450 nm": 49, "550 nm": 55, "633 nm": 57, "650 nm": 57}, "permittivity_at_633_nm": {"ε1": -1.8, "ε2": 22}, "interband_ε2": {"0.5 eV": 42, "0.75 eV": 39, "1 eV": 35, "1.25 eV": 31, "1.5 eV": 28, "2 eV": 21, "3 eV": 11, "5 eV": 8.1}, "plasmonic_quality_−ε1/ε2_at_633_nm": 0.08, "colour_CIELAB": {"L*": 79, "a*": 1, "b*": 5, "C*": 5}, "sunlight_absorbed_by_an_opaque_piece_percent": 43, "daylight_through_a_10_nm_film_percent": 24, "width_of_hyperbolic_range_eV": 0.0, "absorption_of_a_small_sphere_in_water_um2_per_um3": {"400 to 700 nm": 17, "700 to 1350 nm": 4.8}, "mean_interband_ε2_from_800_to_2500_nm": 35}, "ground_state": {"method": "r²SCAN", "program": "dft", "energy_above_hull_meV_per_atom": 104, "magnetic_order": "ferromagnetic"}, "notes_on_the_results": {"notes": ["The free electrons' plasma energy is 3.82 eV (3.6 along a, 4.1 along b and 3.8 along c). The plasmon is given for light polarised along b, where the crystal conducts best. That polarisation's ε₁ first rises through zero at 0.88 eV, but with an ε₂ of 36 that is too damped to count as a plasmon. The lowest zero that is sharp, or has little loss, is the plasmon at 20.91 eV.", "For light polarised along b, the ε₂ of the transitions between bands is already over 1 at 0.3 eV, the lowest energy that is looked at, so no onset is given. A clear window, in which it stays under 1 just above the plasmon, is looked for only where the plasmon lies under 5 eV.", "At 633 nm, by axis, ε is 1.6 + 21i along a, −3.2 + 21i along b and −3.8 + 24i along c. Depending on the polarisation, it reflects 53% along a, 58% along b and 60% along c, a contrast of 6 points by the unrounded values.", "The absorption of a small sphere of it in water has no strong, clear peak between 0.5 and 5 eV, but rises to 58 μm² per μm³ by 5 eV. The sphere's plasmon needs ε₁ near −3.5 and a small ε₂.", "From 3.52 eV to 6.03 eV, ε₁ is negative for one polarisation and positive for another, and that is the widest of several such stretches. But to count as hyperbolic it has to be larger in size than ε₂ in both, and no such range is 0.05 eV wide. Within that stretch it comes nearest at 4.76 eV, where ε is −1.1 + 8.0i along a, 1.5 + 10i along b and 0.12 + 7.2i along c."]}, "run_times": {"this_property": ["r²SCAN single point with independent-particle optics (8 atoms, 1,152 k-points, 123 bands, k·p interpolation between the k-points, spin-polarised): 1.9 min on 16 vCPUs (AMD EPYC)."]}}